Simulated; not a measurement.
{"property": "adsorption energy", "adsorbate": "C4F8", "adsorbate_name": "octafluorocyclobutane", "adsorbate_formula": "C4F8", "surface": "bare TiN(100)", "series": ["Adsorption of the fluorocarbons on bare TiN(100), changing the carbon frame", "Adsorption of C4F8 on the metals, nitrides and oxides that meet in selective deposition, changing the surface"], "definition": "The energy of the slab with one adsorbate, less those of the relaxed clean slab and the free adsorbate, so that a negative one means binding. It has no zero-point, thermal or spin–orbit term.", "method": "Plane-wave PAW DFT, with a dipole correction and Gaussian smearing of 0.2 eV, extrapolated to none. r²SCAN+rVV10 relaxed the slabs at a cutoff of 570 eV with a shifted 2×2 mesh, and their energies are single points with a Γ-centred 3×3 mesh. rev-vdW-DF2 and vdW-DF2 each relaxed the lowest structure and its references again, with no search of its own (so a looser form may be lower in it) and with the slab scaled to its own lattice, at 510 eV (570 for vdW-DF2). The free adsorbate is in a box, at Γ with 0.01 eV of smearing, relaxed from a conformer that the learned potential OrbMol chose. The DFT code's cutoffs are the middle of a smooth edge, and its single points have its search for lower electronic states. The slab's runs have no spin.", "slab": "The slab was cut from the bulk crystal, with 4 atomic layers. The lowest 2 are held at the bulk's places. Its cell has 52 Ti and 52 N, and one adsorbate on one side, which is 0.86 per nm².", "search": "The learned potential PET-MAD with D3 and another learned potential proposed poses from 240 starts and 48 further moves. DFT took a few steps in 12 trials, and went on to relax 6. The search was for the whole molecule, and didn't look for its reactions, whose products may lie much lower. Starts were put in contact, so a barrier may lie between the gas and a structure here.", "known_errors": "Against 5 measured energies of small molecules on RuO₂, IrO₂ and TiN, r²SCAN+rVV10 failed our check. It missed them by 0.47 eV on average (41% of their mean), mostly binding too strongly. The other methods' errors in the energies were 31% in rev-vdW-DF2, 17% in vdW-DF2 and 36% in RPBE. None of those adsorbates had F. Against the RPA on its own structures, on Cu, Ru, Mo and TiN, r²SCAN+rVV10 bound molecules more strongly by 0.42 eV on average (44%, in 38 cases), and atoms and radicals by 0.45 eV (12%, in 17). rev-vdW-DF2 did so by 21% and 13%. In 70 random cases, two searches that were at least as thorough as this one differed by over 0.05 eV in five (by up to 1.2 eV, or about 50%), and in a sixth only one of them found a minimum with the molecule whole. So a lower structure is missed in a few per cent or more. In 25 cases, 1.3 to 2 times the area moved the energy by 0.02 eV on average (1%), and 0.19 at most. On ten metallic faces two more held layers moved CO's and O's energies by 0.06 eV on average (2%), and by 0.13 at most. ", "adsorption_energy_eV": {"r²SCAN+rVV10": -0.51, "rev-vdW-DF2": -0.34, "vdW-DF2": -0.36}, "agreement": "The 3 functionals agree on the sign. They span 0.17 eV, or 33% of r²SCAN+rVV10's value.", "lower_product_from_another_start": {"about": "So in r²SCAN+rVV10 the whole adsorbate is at best metastable. The barrier to this wasn't calculated and may be high, and other products may lie lower.", "binding": "It is split into C4F6 (bonded to the surface's Ti) and 2 × F (bonded to the surface's Ti). Within the adsorbate 2 C–F bonds opened.", "energy_from_the_same_zero_eV": {"r²SCAN+rVV10": -4.41, "rev-vdW-DF2": -3.88, "vdW-DF2": -4.83}}, "log10_of_the_desorption_rate_per_s": {"about": "Only an estimate, which takes the binding energy for the barrier. Its prefactor of 1e16 per second is assumed, and could be off by two or three powers of ten. Each 0.1 eV of error in the energy is about another, and r²SCAN+rVV10 mostly binds too strongly, so the true rate is probably higher, and may lie outside the range. A reaction may come first.", "150 °C": {"r²SCAN+rVV10": 10, "range_over_the_functionals": [10, 12]}, "300 °C": {"r²SCAN+rVV10": 12, "range_over_the_functionals": [12, 13]}}, "in_r²SCAN+rVV10": {"geometry": {"about": "A bond here is a distance within 0.4 Å of the sum of two covalent radii, or 0.3 Å with H, and a partial one within about 0.7 Å.", "binding": "Its F is near enough to the surface's Ti for a long or partial bond.", "bonds_to_the_surface": {"adsorbate F (which had bonds to 1 C) to surface Ti (which had 5 N among its neighbours)": {"ang": [2.67], "bond_index_ICOBI": [0.06]}}, "height_of_its_lowest_F_over_the_outermost_N_and_Ti_ang": 2.6, "its_most_changed_bonds_free_and_adsorbed_ang": {"C–F": [[1.331, 1.341], [1.331, 1.341], [1.34, 1.338], [1.34, 1.338]]}, "largest_move_in_the_slab_but_for_H_ang": {"Ti": 0.01}, "shortest_distance_to_its_periodic_images_ang": 7.59}, "parts_of_the_energy_eV": {"straining_the_slab": 0.0, "straining_the_adsorbate": 0.02, "joining_the_two_in_those_shapes": -0.53}, "rVV10's_term_within_the_whole_eV": -0.36, "bader_charges_e": {"net_on_the_adsorbate's_atoms": -0.09, "at_its_closest_bonds_before_and_after": {"adsorbate F (which had bonds to 1 C)": [-0.66, -0.68], "surface Ti (which had 5 N among its neighbours)": [1.84, 1.85]}}, "dipole_of_the_free_adsorbate_debye": 0.0, "work_function_clean_and_covered_eV": [2.78, 2.61], "d_band_centre_of_the_clean_site_from_the_fermi_level_eV": {"Ti": 0.83}, "structure": {"about": "In Å, from the slab's nearest atom, with z along the outward normal.", "cell_ang": [[10.77, 0.0, 0.0], [0.0, 10.77, 0.0], [0.0, 0.0, 27.0]], "adsorbate": ["F 0.16 0.10 2.67", "C -0.79 -0.46 3.42", "F -1.99 0.08 3.15", "C -0.56 -0.50 4.97", "F 0.74 -0.43 5.28", "F -1.25 0.38 5.69", "C -1.08 -1.98 4.97", "F -2.38 -2.05 5.29", "F -0.39 -2.86 5.70", "C -0.85 -2.03 3.42", "F 0.34 -2.57 3.14", "F -1.81 -2.59 2.68"], "nearest_atoms_of_the_slab": ["Ti 0.00 0.00 0.00", "Ti -1.67 -2.50 0.00", "N 0.41 -2.07 0.14", "N -2.08 -0.42 0.14", "N 2.07 0.41 0.14", "N -3.74 -2.91 0.14", "N -0.42 2.07 0.14", "N -1.25 -4.56 0.14", "Ti 0.82 -4.15 -0.01", "Ti -2.49 1.65 -0.01", "Ti 1.65 2.48 -0.01", "Ti -3.32 -4.98 -0.01"]}}, "as_the_other_functionals_relaxed_it": {"rev-vdW-DF2": {"lattice_longer_by_percent": 0.1, "distance_from_its_F_to_Ti_ang": 2.85}, "vdW-DF2": {"lattice_longer_by_percent": 2.5, "binding": "No atom of it is within bonding distance of the surface, and it has no ordinary hydrogen bond.", "distance_from_its_F_to_Ti_ang": 2.9}}, "orbital_levels_from_the_vacuum_eV": {"about": "An empty level within 1.2 eV of the vacuum is left out.", "r²SCAN+rVV10": {"free_adsorbate": {"highest_filled": -8.22, "lowest_empty": -1.9}}}, "runs_below": "They are those on the slab with its adsorbate, and any that ran out of memory. The references' had like inputs, and are left out with their warnings. The first steps were stopped after six on purpose, which the DFT code can call a failure.", "run_times": ["relaxations with a learned potential, and not DFT (116 atoms): 35 s on one shared H100.", "search for poses with the learned potential PET-MAD-S 1.6.0 and D3 (116 atoms): 967 s on 16 vCPUs (AMD EPYC).", "r²SCAN+rVV10 first steps from several poses in the DFT code, 4 runs (116 atoms): 402 to 1,946 s each on 8 vCPUs (AMD EPYC).", "r²SCAN+rVV10 relaxation, 4 runs (116 atoms): 131 to 788 s each on 8 vCPUs (AMD EPYC, Intel Xeon).", "r²SCAN+rVV10 single point, 3 runs (116 atoms): 281 to 731 s each on 16 vCPUs (AMD EPYC).", "run in the DFT code that needed more memory: 362 s on 8 vCPUs (AMD EPYC).", "rev-vdW-DF2 relaxation, 2 runs (116 atoms): 235 to 385 s each on 8 vCPUs (AMD EPYC).", "rev-vdW-DF2 single point, 2 runs (116 atoms): 68 to 87 s each on 16 vCPUs (AMD EPYC).", "vdW-DF2 relaxation, 2 runs (116 atoms): 560 to 853 s each on 8 vCPUs (AMD EPYC, Intel Xeon).", "vdW-DF2 single point, 2 runs (116 atoms): 150 to 216 s each on 16 vCPUs (AMD EPYC)."]}